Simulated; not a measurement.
{"formula": "C10H6Cl6CoN2", "space_group": "P-4b2", "property": "electric field gradients and quadrupole couplings", "method": {"name": "r²SCAN+rVV10", "program": "dft", "known_error": "In our tests on 74 crystals, none a known magnet or with a U, 83 quadrupole couplings lay typically 10% from the measured ones, but small ones can be far off, and in four salts with nearly degenerate d orbitals Fe's Mössbauer splittings were mostly 1.6 to 3 times too large."}, "notes": ["The gradients are for atoms at rest. Vzz is the tensor's principal value of largest size. A coupling is the size of eQVzz/h, for the isotope's tabulated quadrupole moment Q (Stone, IAEA, INDC(NDS)-0833, 2021). A site's number counts its element's sites in the structure's order.", "The gradients are those of the magnetic state, whose order, uneven filling of the orbitals or slight distortion can give a site a gradient or an asymmetry that the structure's symmetry forbids. Where it makes a site's atoms differ, the largest is given. An NQR line leaves out the hyperfine field of that order, which would split it.", "Our tests had no ²H, and no ¹⁴N in a molecule. Where water or a CH₃, NH₃ or NH₄ group turns, a measured coupling is an average, and can be far smaller.", "The remaining notes are on the crystal's structure and ground state.", "Without a U, the gap in r²SCAN+rVV10 of a compound with moments on an open d shell can be several times too narrow.", "r²SCAN+rVV10 can choose the wrong magnetic order, or give one to a crystal that really has none."], "caution": "Some of these results are doubtful; see the notes after them.", "structure": {"cell": {"a": 13.591, "c": 3.597}, "sites": [["Co", "2c", 0, 0.5, 0], ["C", "4g", 0.243, 0.743, 0], ["C", "8i", 0.0901, 0.296, 0.1025], ["C", "8i", 0.1614, 0.223, 0.1103], ["N", "4g", 0.3882, 0.8882, 0], ["H", "4g", 0.1867, 0.6867, 0], ["H", "8i", 0.015, 0.281, 0.1841], ["Cl", "4h", 0.0861, 0.5861, 0.5], ["Cl", "8i", 0.1066, 0.87, 0.7389]], "relaxed_in": "r²SCAN+rVV10", "starting_structure": "a measured one from the Crystallography Open Database"}, "values": {"sites": {"Co": {"Vzz_1e21_V_per_m2": 10.9, "asymmetry": 0.57, "isotope": "59Co", "quadrupole_coupling_size_MHz": 110, "highest_NQR_line_MHz": 22.9}, "C1": {"Vzz_1e21_V_per_m2": 3.14, "asymmetry": 0.32}, "C2": {"Vzz_1e21_V_per_m2": -2.57, "asymmetry": 0.96}, "C3": {"Vzz_1e21_V_per_m2": -3.3, "asymmetry": 0.55}, "N": {"Vzz_1e21_V_per_m2": -6.85, "asymmetry": 0.19, "isotope": "14N", "quadrupole_coupling_size_MHz": 3.39, "highest_NQR_line_MHz": 2.7}, "H1": {"Vzz_1e21_V_per_m2": 2.77, "asymmetry": 0.07, "isotope": "2H", "quadrupole_coupling_size_MHz": 0.192, "highest_NQR_line_MHz": 0.147}, "H2": {"Vzz_1e21_V_per_m2": 2.79, "asymmetry": 0.09, "isotope": "2H", "quadrupole_coupling_size_MHz": 0.193, "highest_NQR_line_MHz": 0.149}, "Cl1": {"Vzz_1e21_V_per_m2": -8.14, "asymmetry": 0.47, "Vzz_axis": "at right angles to c", "isotope": "35Cl", "quadrupole_coupling_size_MHz": 16.1, "highest_NQR_line_MHz": 8.34}, "Cl2": {"Vzz_1e21_V_per_m2": 36.4, "asymmetry": 0.1, "Vzz_axis": "towards a neighbouring C", "isotope": "35Cl", "quadrupole_coupling_size_MHz": 71.9, "highest_NQR_line_MHz": 36.0}}}, "ground_state": {"method": "r²SCAN+rVV10", "program": "dft", "energy_above_hull_meV_per_atom": 232, "magnetic_order": "antiferromagnetic"}, "notes_on_the_results": {"notes": ["By Löwdin's projections, Cl1's p orbital along the axis of Vzz holds 1.95 electrons, and the two across it 1.84 each on average; Cl2's p orbital along the axis of Vzz holds 1.25 electrons, and the two across it 1.93 each on average. These counts move charge from anions to cations, so they compare only between sites with like neighbours, and to about 0.03 electron. In our tests such counts followed large changes of a gradient, but not always those of about 10%.", "Where the asymmetry is near 1, Vzz's sign and axis say little.", "The remaining notes are on the crystal's structure and ground state.", "In its magnetic order, a distortion strains the crystal by up to 0.3% and shifts atoms by up to 0.03 Å, which is averaged out in the structure that is given."]}, "run_times": {"this_property": ["r²SCAN+rVV10 single point with electric field gradients (100 atoms, 48 k-points, spin-polarised): 13 min on 16 vCPUs (AMD EPYC).", "r²SCAN+rVV10 single point (100 atoms, 48 k-points, spin-polarised): 14 min on 16 vCPUs (AMD EPYC).", "Together these used 7.0 vCPU-hours."]}}